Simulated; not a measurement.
{"formula": "LiZn2InS4", "space_group": "I-42m", "property": "electric field gradients and quadrupole couplings", "method": {"name": "r²SCAN", "program": "dft", "known_error": "In our tests on 74 crystals, 83 quadrupole couplings of various elements lay typically 10% from the measured ones, and within 25% four times in five, though small ones can be far off."}, "notes": ["The gradients are for atoms at rest. Vzz is the tensor's principal value of largest size. A coupling is the size of eQVzz/h, for the isotope's tabulated quadrupole moment Q (Stone, IAEA, INDC(NDS)-0833, 2021).", "Spin–orbit coupling is left out, which can move the gradients at and beside In. In our tests it moved some heavy elements' by next to nothing, and Bi's in Bi₂Se₃ by over half.", "The remaining notes are on the crystal's structure and ground state.", "The gap in r²SCAN is typically 20 to 30% too narrow, by our tests."], "structure": {"cell": {"a": 5.501, "c": 11.097}, "sites": [["Li", "2a", 0, 0, 0], ["Zn", "4d", 0, 0.5, 0.25], ["In", "2b", 0, 0, 0.5], ["S", "8i", 0.244, 0.244, 0.1316]], "relaxed_in": "r²SCAN", "starting_structure": "a calculated one, made by putting other elements into a structure from the Materials Project or the Crystallography Open Database and relaxing it with the learned potential PET-OMat"}, "values": {"sites": {"Li": {"Vzz_1e21_V_per_m2": -0.023, "asymmetry": 0.0, "isotope": "7Li", "quadrupole_coupling_size_MHz": 0.023, "highest_NQR_line_MHz": 0.011}, "Zn": {"Vzz_1e21_V_per_m2": 0.8, "asymmetry": 0.0, "isotope": "67Zn", "quadrupole_coupling_size_MHz": 2.36, "highest_NQR_line_MHz": 0.708}, "In": {"Vzz_1e21_V_per_m2": -2.53, "asymmetry": 0.0, "Vzz_axis": "along c", "isotope": "115In", "quadrupole_coupling_size_MHz": 47.2, "highest_NQR_line_MHz": 7.86}, "S": {"Vzz_1e21_V_per_m2": -7.86, "asymmetry": 0.6, "isotope": "33S", "quadrupole_coupling_size_MHz": 13.2, "highest_NQR_line_MHz": 6.98}}}, "ground_state": {"method": "r²SCAN", "program": "dft", "energy_above_hull_meV_per_atom": 9, "magnetic_order": "none"}, "notes_on_the_results": {"notes": ["By Löwdin's projections, In's p orbital along the axis of Vzz holds 0.54 electrons, and the two across it 0.51 each on average. These counts move charge from anions to cations, so they compare only between sites with like neighbours, and to about 0.03 electron. In our tests an imbalance of under 0.2 electron followed the gradient poorly."]}, "run_times": {"this_property": ["r²SCAN single point with electric field gradients (8 atoms, 245 k-points): 11 s on 4 vCPUs (Intel Xeon).", "r²SCAN single point (8 atoms, 245 k-points): 10 s on 4 vCPUs (AMD EPYC).", "Together these used 84 vCPU-seconds."]}}